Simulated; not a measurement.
{"material": "amorphous Zr₈₇Hf₁₃ oxide", "nominal_atomic_percent": {"Hf": 4.33, "O": 66.67, "Zr": 29.0}, "how_its_cells_were_made": "The learned potential PET-MAD-S 1.6 cooled 6 melts of about 100 atoms (starting temperature 3500 to 4100 K) at 76 to 260 K/ps, with its pressure corrected to DFT's, to 45% of their starting temperature, and then to 300 K in a few ps. VASP, in r²SCAN+rVV10 without spin, then relaxed each glass's atoms and volume at 0 K. Springs kept the hot anions from pairing. So fast a quench leaves more disorder than a real glass has, and the composition may really crystallise or unmix.", "cell": "Number 4 of 6. One cell's values scatter about the glass's.", "atoms_in_the_cell": {"Hf": 4, "O": 66, "Zr": 29}, "structure": {"method": "A learned potential's quench, last relaxed in r²SCAN+rVV10 by our DFT code.", "cubic_cell_side_angstrom": 10.621, "positions_angstrom": {"Hf": [[5.15, 2.8, 7.47], [8.41, 4.08, 7.89], [9.55, 2.0, 10.45], [4.31, 9.41, 9.89]], "O": [[4.0, 0.1, 5.0], [2.6, 6.47, 8.07], [6.76, 3.3, 8.46], [4.28, 3.07, 9.39], [2.04, 4.03, 10.26], [1.35, 7.71, 4.97], [6.63, 0.05, 4.02], [3.31, 0.58, 10.22], [5.53, 0.69, 8.57], [0.5, 1.38, 5.26], [3.52, 2.68, 4.8], [0.77, 6.79, 10.17], [3.15, 5.79, 5.53], [10.1, 8.53, 6.28], [1.26, 9.34, 0.61], [3.71, 8.22, 0.66], [3.47, 5.73, 0.99], [3.69, 2.31, 1.51], [8.56, 0.43, 7.49], [3.53, 8.94, 8.09], [9.06, 9.69, 2.75], [8.92, 1.36, 1.69], [10.6, 6.32, 7.46], [5.25, 6.1, 8.93], [6.03, 8.71, 9.1], [8.19, 4.8, 3.13], [0.96, 5.29, 2.04], [0.91, 1.44, 7.83], [8.16, 7.86, 4.81], [6.1, 3.62, 0.69], [5.88, 3.28, 3.59], [1.86, 9.83, 6.19], [3.43, 1.56, 7.33], [4.25, 8.31, 5.65], [5.82, 1.81, 5.88], [2.02, 3.76, 7.67], [5.09, 4.58, 6.55], [5.43, 6.34, 3.94], [7.94, 9.13, 0.27], [6.06, 8.61, 2.69], [8.6, 2.31, 3.95], [8.0, 5.93, 8.55], [1.12, 1.95, 2.58], [0.99, 1.76, 0.12], [7.51, 1.51, 10.17], [6.25, 1.4, 2.0], [8.57, 8.4, 8.62], [8.71, 2.8, 6.34], [9.97, 3.6, 9.04], [9.18, 3.81, 0.99], [6.07, 6.3, 0.79], [0.99, 9.96, 3.36], [9.29, 10.47, 5.05], [9.61, 0.06, 9.87], [8.85, 6.82, 0.37], [6.43, 7.21, 6.58], [0.55, 9.13, 8.49], [2.88, 7.49, 3.03], [0.75, 4.08, 5.04], [8.45, 5.27, 6.17], [3.05, 4.6, 3.21], [10.11, 6.13, 4.04], [5.72, 10.33, 0.4], [6.43, 9.88, 6.42], [3.57, 10.5, 2.66], [0.0, 7.64, 2.1]], "Zr": [[4.84, 7.09, 2.18], [4.52, 6.58, 7.03], [4.87, 1.4, 3.68], [5.39, 1.72, 0.05], [2.09, 0.39, 1.43], [7.68, 0.99, 5.69], [1.08, 5.24, 8.76], [8.6, 7.21, 6.88], [2.25, 2.19, 9.13], [9.57, 5.73, 1.86], [4.46, 10.32, 6.89], [10.1, 0.87, 3.41], [4.61, 4.54, 4.51], [10.53, 10.61, 6.84], [1.63, 5.81, 4.19], [10.04, 8.71, 10.24], [4.78, 4.89, 10.4], [1.84, 7.32, 1.15], [6.26, 8.47, 4.87], [2.69, 9.28, 4.31], [9.3, 4.16, 4.8], [7.25, 10.18, 1.94], [7.47, 10.31, 9.11], [1.44, 7.98, 7.18], [7.16, 7.17, 9.86], [10.02, 8.36, 4.06], [7.56, 3.08, 2.16], [2.11, 3.57, 1.66], [1.89, 2.53, 6.02]]}}, "density": {"method": "The volume that VASP's r²SCAN+rVV10 gave after the learned potential's quench.", "known_error": "It was 4% from the measured density (root mean square) in 45 oxide glasses and dense films.", "g_per_cm3": 6.12}, "thermal_conductivity": {"method": "Calculated by the harmonic theory of Allen and Feldman, in r²SCAN+rVV10 without spin, by our plane-wave PAW DFT code. That relaxed the cell's atoms again at its volume, to 0.003 eV/Å, and found its force constants by perturbation theory, at 500 eV and Γ. They were interpolated to 4×4×4 wavevectors, with the long-ranged forces of the Born charges. A mode's diffusivity sums its couplings to the others by the heat flux, and we gave that sum's delta function a Gaussian's standard deviation of 1.1 meV, which is four spacings of the lower half of the modes. The modes have Bose–Einstein statistics, and the structure is frozen at every temperature. Anharmonicity, the long free paths of sound waves, any electrons' heat and a film's interfaces are left out.", "known_error": "It usually reads low, and it failed its check on films. For about 55 bulk oxide glasses at room temperature, it gave a median 0.8 of the measured value, and 0.65 to 1.1 for eight in ten. About a quarter of those were measured as diffusivities, which we multiplied by our own heat capacities. For 19 oxide and nitride films the median was 0.8 too, but that range was 0.5 to 1.6, and it predicted the changes between one laboratory's films no better than assuming none. In–Zn and In–Ga–Zn oxides read 0.45 to 0.75, and no oxide of Hf or Zr could be checked. Other temperatures are nearly unchecked, and the cold values can be much lower still, as Si₃N₄'s was at 100 K.", "cautions": ["Some of these results are doubtful; see the notes after them."], "at_300_k_w_per_m_k": 1.1, "along_x_y_and_z_at_300_k_w_per_m_k": [1.05, 1.16, 1.09], "by_temperature_w_per_m_k": {"100 K": 0.534, "150 K": 0.757, "200 K": 0.915, "250 K": 1.03, "300 K": 1.1, "400 K": 1.2, "500 K": 1.25, "600 K": 1.28}, "notes_on_the_results": {"cautions": ["In this cell, some interpolated modes away from Γ are imaginary, and are left out.", "In this cell, halving or doubling the Gaussian changes the value at 100 K by 12%."]}}, "dielectric_response": {"method": "Perturbation theory in r²SCAN+rVV10 by our DFT code, on a shifted 2×2×2 mesh, with the ions' part from the harmonic modes at Γ. One soft mode can dominate that part in a cell.", "known_error": "These weren't themselves checked against measurements. In 356 oxide cells both constants were a median 2% above those of a method in VASP, whose static constant erred by about 25% against measured oxides. That one was 1.6 to 1.8 times too high for five of nine films with much La or Zr, and only 0.4 to 0.6 of the four highest measured constants, those of Nb₂O₅, SrTa₂O₆, LaLuO₃ and a bismuth borate.", "electronic_dielectric_constant": 4.87, "static_dielectric_constant": 29.0, "mean_born_charges_e": {"Hf": 5.07, "O": -2.61, "Zr": 5.25}}, "notes_on_the_results": {"remarks": ["1 of the 6 melts showed Bragg peaks at first, and ended amorphous only when cooled again, faster."]}, "run_times": ["r²SCAN+rVV10 relaxation, perturbation theory with a field and Allen–Feldman sums in our DFT code (99 atoms): 502 s on 16 vCPUs (AMD EPYC)."]}